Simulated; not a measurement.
{"formula": "CsGdCdSe3", "space_group": "Cmcm", "property": "relaxed structure and ground state", "method": {"name": "vdW-DF-cx", "program": "VASP 6.6.1", "in_general": "The crystal is relaxed with density functional theory in VASP, a plane-wave PAW code, using vdW-DF-cx, a nonlocal van der Waals functional, with spin. DFT starts from a learned potential's guess (PET-MAD or PET-OMat) where that lies near the starting structure, and from the starting structure too where the guess goes far. A few collinear magnetic orders are tried wherever a moment survives, and the relaxation keeps the starting symmetry unless such an order lowers it. All this is at 0 K, for perfectly ordered crystals, without zero-point energy, spin–orbit coupling or a Hubbard U. VASP gives the energies, forces and stresses, and our own optimiser moves the atoms and the cell, with the stress corrected for the finite cutoff."}, "structure": {"cell": {"a": 4.263, "b": 15.757, "c": 11.069}, "sites": [["Cs", "4c", 0, 0.2553, 0.25], ["Gd", "4a", 0, 0, 0], ["Cd", "4c", 0, 0.5407, 0.25], ["Se", "4c", 0, 0.9377, 0.25], ["Se", "8f", 0, 0.3778, 0.5455]], "relaxed_in": "vdW-DF-cx", "starting_structure": "a measured one from the Crystallography Open Database", "before_relaxation": {"space_group": "Cmcm", "cell": {"a": 4.278, "b": 15.832, "c": 11.155}, "sites": [["Cs", "4c", 0, 0.2577, 0.25], ["Gd", "4a", 0, 0, 0], ["Cd", "4c", 0, 0.5417, 0.25], ["Se", "4c", 0, 0.9404, 0.25], ["Se", "8f", 0, 0.3786, 0.5471]]}}, "values": {"volume_Å3_per_atom": 30.98, "density_g_per_cm3": 5.71, "formation_energy_eV_per_atom": -1.4, "band_gap_eV": 1.44, "least_direct_gap_eV": 1.44, "magnetic_order": "antiferromagnetic", "net_spin_moment_μB_per_formula_unit": 0.0, "largest_atomic_spin_moment_μB": 6.89}, "measured": ["Measured at 153 K: a = 4.278 Å, b = 15.832 Å and c = 11.155 Å (Mitchell et al., Inorganic Chemistry, 2003; COD 4313792). The relaxed volume is 1.6% smaller. In the measured cell, the relaxed fractional coordinates put every atom within 0.05 Å of its measured place."], "notes_on_the_results": {"notes": ["Relaxed CsGdCdSe₃: space group Cmcm, 12 atoms in the primitive cell, 30.98 Å³ per atom, 5.71 g/cm³", "Neighbours: Cs has 8 Se (2 at 3.58, 4 at 3.75 and 2 at 3.80 Å). Gd has 6 Se (4 at 2.92 and 2 at 2.94 Å) [GdSe₆ octahedron, angles 86 to 94°]. Cd has 4 Se (2 at 2.60 and 2 at 2.68 Å) [CdSe₄ tetrahedron, angles 105 to 121°]. Se1 has 2 Cd at 2.68 Å, 2 Gd at 2.94 Å and 2 Cs at 3.58 Å. Se2 has 1 Cd at 2.60 Å, 2 Gd at 2.92 Å and 3 Cs (2 at 3.75 and 1 at 3.80 Å). The shortest Gd–Cd distance is 3.55 Å and Cs–Cd 4.00 Å.", "Formation energy: −1.400 eV per atom, from bcc Cs (space group Im-3m), hcp Gd (space group P6_3/mmc, antiferromagnetic in vdW-DF-cx, unlike the real metal), hcp Cd (space group P6_3/mmc) and trigonal Se (space group P3_121).", "Magnetism: antiferromagnetic, with no net moment. Spins are opposed in all of the Gd–Gd pairs at 4.26 Å and in all at 5.53 Å. The spins form alternating (112) layers, 3.3 Å apart. The pairs that Se bridges at over 140° are Gd–Se–Gd at 5.53 Å (141°), all opposed. The moments within atomic spheres, whose radii are about 0.4 of each atom's shortest bond and so grow with it, are Gd ±6.89 μB.", "This is the lowest state found from nine collinear starts. On the structure relaxed from parallel spins, rougher runs with fewer k-points give the states these energies in meV per Gd, by the share of Gd–Gd pairs that are opposed: this order (all at 4.26 Å, all at 5.53 Å and half at 8.16 Å), −5.1; all at 4.26 Å, half at 5.53 Å and half at 8.16 Å, −4.3; all at 4.26 Å, none at 5.53 Å and half at 8.16 Å, −3.7; none at 4.26 Å, all at 5.53 Å and all at 8.16 Å, −1.6; parallel, 0. With the full k-points, and relaxed only where that promised a gain, this state lies 4.5 meV per Gd below parallel spins. This order promised next to none, so its structure is the one to which the parallel start relaxed. The list leaves out further states, from −1.6 up.", "Band gap (vdW-DF-cx): 1.44 eV, direct. That is in the zone of the magnetic cell, which is twice as large as the crystal's primitive cell and folds its bands."]}, "run_times": {"this_calculation": ["VASP, vdW-DF-cx single point, 8 runs (12 atoms, spin-polarised): from 82 s (24 k-points, light settings) to 6.8 min (80 k-points) on 16 vCPUs, summing to 24 min.", "VASP, vdW-DF-cx single point, 8 runs (24 atoms, spin-polarised): from 2.3 min (10 k-points, light settings) to 9.1 min (40 k-points) on 32 vCPUs, summing to 40 min.", "The learned potential PET-OMat, finite-difference Hessian to precondition DFT's relaxation (12 atoms): 11 s on 4 vCPUs (Intel Xeon).", "VASP, vdW-DF-cx relaxation (12 atoms, 20 k-points, spin-polarised, 4 steps): 7.8 min on 16 vCPUs (AMD EPYC).", "VASP, vdW-DF-cx single point with band energies (24 atoms, 40 k-points, bands at 80 k-points, spin-polarised): 26 min on 32 vCPUs (AMD EPYC).", "Together these used 44 vCPU-hours."]}}